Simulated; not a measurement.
{"step": "Mo(CH2CHCH2)Cp(CO)2* → Mo(CH2CHCH2)(CO)2* + (Cp)*", "covered_by": "CO*, 11 in the cell, or 6.6 a nm²", "abbreviations": {"Cp": "cyclopentadienyl, C5H5"}, "face": "Mo(321)", "about": "Part of a network of reactions for the thermal atomic layer deposition of Mo on itself. The slab was cut from the crystal at rev-vdW-DF2's lattice (a = 3.149 Å), and is 8.2 Å thick, with its lowest 45% of atoms held. It has narrow (110) terraces, between close-packed steps. In rev-vdW-DF2's tests of this slab with Cl, CO and an adatom, a finer k-mesh than the energies' moved an energy of adsorption by up to 0.02 eV (0.9%), a wider cell (where the site was the same) by 0.010 eV (0.5%), and more held layers by 0.007 eV (0.4%), where the percentages are of those energies' mean size.", "method": "Plane-wave PAW DFT in our DFT code. rev-vdW-DF2 made the structures and vibrations, from starts that learned potentials proposed, and r²SCAN+rVV10, optB88-vdW and RPBE are single points on those structures. optB88-vdW is close kin to rev-vdW-DF2, so their agreement shows little. RPBE has no dispersion, so it binds large fragments too weakly, to the slab and to each other. A star marks what is adsorbed. Energies are electronic, with no zero-point energy unless they say so. PET-MAD ran with D3 dispersion. The slab is Mo99, with its lowest 45 atoms held, in a cell of 1.67 nm² by 27.5 Å, with a dipole correction. Its k-mesh is 2×2 shifted for structures and 2×2 shifted for energies, which are extrapolated from a Gaussian smearing of 0.2 eV. Each energy had a search for lower electronic states. rev-vdW-DF2's also tested for a magnet, and the other methods have spin only where it found one. In a bond or a structure the slab's atoms are marked (s) and the layer's (l), and z is from the slab's highest atom under the layer alone. Atoms count as bonded within 1.22 times the sum of their covalent radii plus 0.1 Å, and hollows of different stacking aren't told apart. Wavenumbers are with the slab held still, so by the reduced mass the stretch of a bond to one of its atoms is too low, by up to about half where that atom is much the lighter. The layer is held still too, so the stretch of a heavy atom's bond to one of its light atoms can be several times too low. The layer's copies are spectators, and whatever the equation names is added to them. Every structure has that same count, which stay whole on the slab but are arranged anew, and its energy is taken against the layer alone, as its own search arranged it, which needn't be the lowest way. What is added can squeeze the spectators into the rest of a small cell, which can cost more than on a wide face at this coverage. Only a metal atom that is added, bare or in a complex, may bond to spectators, and not if one of its ligands is their like. Any other bond to one counts as another species, and so as another step. Whether such a layer would form, or last at a process's temperature, isn't tested here. Each reactant and product is at its lowest found, in a cell of its own with the whole layer. But Mo(CH2CHCH2)Cp(CO)2* was sought by landing the free molecule, so a lower form may lie behind a barrier. A path may pass through such a form, and the values still count from the given one.", "the_layer_alone_in_rev-vdW-DF2": {"copies_by_their_bonds": {"C to 4 Mo; O to 1 Mo": 5, "C to 3 Mo; O to 2 Mo": 4, "C to 2 Mo; O to 1 Mo": 1, "C to 3 Mo; O to 1 Mo": 1}}, "search": "The learned potential PET-MAD began 64 scans, tried tops in 112 further arrangements of the spectators, and refined the lowest. A further search put DFT's top on the clean face among the spectators. Another search began from a low pose of Mo(CH2CHCH2)Cp(CO)2* that DFT had relaxed. DFT tried only the lowest few paths, and a lower one may exist. Moves between sites, of the spectators too, are taken to be faster than the step.", "known_errors": ["Against 15 barriers of small molecules on Ru, Rh, Ir and NiAl, derived from measurements (three are those of functionals that match molecular beams, one of them RPBE), the mean absolute error was 0.41 eV (46% of the mean size) in rev-vdW-DF2, 0.50 (55%) in r²SCAN+rVV10, 0.35 (39%) in optB88-vdW and 0.16 (18%) in RPBE. On average rev-vdW-DF2 put the 7 from the gas 0.56 eV (77%) too low, the 5 splittings on the surface 0.29 eV (31%) too low and the 3 recombinations 0.28 eV (22%) too high. In rev-vdW-DF2, 29 differences between them of over 0.2 eV (0.87 on average) were 58% off, and 86% had the right sign. So rev-vdW-DF2 missed our pass mark (0.2 eV and 25%, with differences under 50% off and 85% right in sign). RPBE met it. Trends between faces are barely tested. No measured case had a halogen, a precursor or a large ligand, or was on Mo or a silicide.", "In all 26 whole reactions that were checked against tabulated enthalpies (of metal halides, carbonyls and RuO₄), all four methods put the way from the gaseous precursor to the film too far uphill, by a mean 1.6 to 1.9 eV a molecule (47% to 57% of the mean size). Their spread doesn't show this error, and how it's shared among the steps is unknown.", "That check is of clean faces. Among spectators only two values were checked, water's binding among O on Ru and CO's barrier to burning among O on Rh (with 0.44 of a layer, against the measured 0.5), and the mean absolute error was 0.18 eV (20% of the mean size) in rev-vdW-DF2, 0.33 (37%) in r²SCAN+rVV10, 0.18 (21%) in optB88-vdW and 0.27 (30%) in RPBE. These are too few for a pass.", "A lower arrangement may exist. A fragment that is no step's reactant has seldom had such a start.", "Of 161 random states and tops on covered faces, a search twice as long from another seed found one lower by over 0.1 eV for 29 (18%), by 1.12 eV at most, and only a higher one for 25. It found one for 1 of the 2 that had none.", "In 14 random cases with no spin in the narrower cells, VASP's r²SCAN+rVV10 gave the saddles' heights over their two ends within 0.008 eV of this program's on average (1.0% of their mean size), and 0.04 eV at worst."], "outcome": "On the lowest proposed path DFT couldn't converge this step's saddle, so the barrier is only an estimate, which may be too high or too low. The top is no stationary point: DFT relaxed it with its reacting coordinates held where PET-MAD's path was highest, and with springs on any other bond within the adsorbate that was about to part. Its distances from the slab were held too, as a first relaxation slid away from that point or was otherwise unsound. ", "top_above_the_reactants_eV": {"clean": {"rev-vdW-DF2": 0.53, "r²SCAN+rVV10": 0.59, "optB88-vdW": 0.51, "RPBE": 0.44}}, "top_above_the_free_molecule_eV": {"clean": {"rev-vdW-DF2": -5.16, "r²SCAN+rVV10": -5.76, "optB88-vdW": -4.66, "RPBE": -1.91}}, "in_rev-vdW-DF2": {"apart": {"Mo(CH2CHCH2)Cp(CO)2*": "Mo to 6 Mo; C to 3 Mo (×3); H to 1 Mo (×3); C to 1 Mo (×5); C to 2 Mo (×2); O to 1 Mo (×2)"}, "at_the_top": {"bonds_to_the_slab_Å": {"Mo1–Mo(s)": [2.78], "C5–Mo(s)": [2.35], "H6–Mo(s)": [1.96], "C7–Mo(s)": [2.28, 2.37], "C20–Mo(s)": [2.16, 2.28], "O21–Mo(s)": [2.15], "C22–Mo(s)": [2.1, 2.29, 2.44], "O23–Mo(s)": [2.11, 2.23]}, "own_bonds_Å": {"Mo1–C2": 2.19, "Mo1–C5": 2.21, "C2–C5": 1.45, "C5–H6": 1.17, "C5–C7": 1.5, "Mo1–C10": 2.22, "Mo1–C12": 2.32, "C10–C12": 1.44, "C12–C14": 1.41, "C14–C16": 1.42, "C10–C18": 1.44, "C16–C18": 1.4, "Mo1–C20": 2.02, "C20–O21": 1.26, "Mo1–C22": 2.01, "C22–O23": 1.38}, "bader_charge_e": -1.91, "bader_charges_e": {"Mo1": 1.38, "C2": -0.22, "C5": -0.34, "C7": -0.39, "C10": -0.2, "C12": -0.16, "C14": -0.01, "C16": -0.05, "C18": -0.07, "C20": 0.12, "O21": -1.11, "C22": -0.34, "O23": -1.02}, "work_function_eV": {"the_layer_alone": 5.54, "with_it": 4.88}, "wavenumbers_cm-1": "117i 29 61 72 106 112 142 149 173 190 212 279 298 336 342 360 377 386 403 424 427 454 461 485 519 543 578 583 598 641 679 753 768 784 811 812 858 871 876 924 970 974 992 1001 1055 1056 1062 1096 1111 1196 1245 1333 1343 1352 1378 1390 1408 1442 1484 2102 2833 2974 2984 3069 3089 3102 3135 3149 3159", "to_the_nearest_spectators_Å": ["H17–O(l) 2.43", "H8–O(l) 2.81", "O23–O(l) 2.85"]}}, "doubts": ["The barrier to getting through the layer from the gas has no estimate here, and may be what limits this step.", "Some of these results are doubtful; see the notes after them."], "notes_on_the_results": {"doubts": ["Mo(CH2CHCH2)Cp(CO)2* has a ring that lies on the surface, and holds its Mo by only one carbon, so it's well on the way to splitting.", "Mo(CH2CHCH2)Cp(CO)2* on the clean face has a ring that lies on the slab, and holds its Mo by only one carbon, so it's well on the way to splitting.", "In rev-vdW-DF2 1 of 5 starts of Mo(CH2CHCH2)Cp(CO)2* on the clean face didn't stay as they were. The lowest of those became MoCp(CO)2* + CH2CHCH2*, 0.60 eV above the given state, which may be short-lived."]}, "run_times": ["a search for a fragment's layers with the learned potential PET-MAD (161 atoms): 7,889 s on 16 vCPUs (Intel Xeon).", "anneals by molecular dynamics, and relaxations with a learned potential, and not DFT (121 atoms): 131 s on one shared H100.", "relaxations with a learned potential, and not DFT (121 atoms): 2 s on one shared H100.", "rev-vdW-DF2 relaxation of a slab in our DFT code, 4 runs (121 atoms): 196 to 628 s each on 16 vCPUs (AMD EPYC, Intel Xeon).", "rev-vdW-DF2 single point on a slab in our DFT code, with a search for lower electronic states, 4 runs (121 to 144 atoms): 63 to 1,061 s each on 16 vCPUs (AMD EPYC, Intel Xeon).", "a search for a fragment's poses with the learned potential PET-MAD (122 atoms): 4,320 s on 16 vCPUs (Intel Xeon).", "a search for a step's saddles with the learned potential PET-MAD, 4 runs (122 to 144 atoms): 1,611 to 6,879 s each on 16 vCPUs (AMD EPYC, Intel Xeon).", "a search for a fragment's poses among spectators with the learned potential PET-MAD (144 atoms): 1,419 s on 16 vCPUs (AMD EPYC).", "rev-vdW-DF2 search for a saddle and its ends in our DFT code, with the learned potential PET-MAD choosing the steps, 2 runs (144 atoms): 21,752 to 37,710 s each on 16 vCPUs (AMD EPYC 9755, Intel Xeon).", "r²SCAN+rVV10 single point on a slab in our DFT code, with a search for lower electronic states, 2 runs (121 to 144 atoms): 292 to 378 s each on 16 vCPUs (AMD EPYC).", "optB88-vdW single point on a slab in our DFT code, with a search for lower electronic states, 2 runs (121 to 144 atoms): 170 to 324 s each on 16 vCPUs (Intel Xeon).", "RPBE single point on a slab in our DFT code, with a search for lower electronic states, 2 runs (121 to 144 atoms): 60 to 131 s each on 16 vCPUs (AMD EPYC, Intel Xeon).", "rev-vdW-DF2 relaxation of a held top in our DFT code, with the learned potential PET-MAD choosing the steps, 2 runs (144 atoms): 949 to 1,185 s each on 16 vCPUs (AMD EPYC 9755, Intel Xeon).", "rev-vdW-DF2 force constants of an adsorbate by finite differences in our DFT code, 4 runs (144 atoms): 2,135 to 5,239 s each on 16 vCPUs (Intel Xeon)."]}